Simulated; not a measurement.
{"material": "amorphous H₃₀B₂₉N₂₁Si₂₀ at 1.978 g/cm³", "nominal_atomic_percent": {"B": 29.0, "H": 30.0, "N": 21.0, "Si": 20.0}, "how_its_cells_were_made": "Learned potentials (NEPs) cooled 6 melts of about 127 atoms (starting temperature 3000 to 3500 K) at 6.6 to 120 K/ps, at the stated density. Of several coolings of each, the amorphous one of lowest energy was annealed by the learned potential PET-MAD. The amorphous ones were 3 from NEP89 and 1 from the NEP fitted to PBEsol. VASP, in r²SCAN+rVV10 without spin, then relaxed each glass's atoms at 0 K. Springs hindered gas molecules from forming while it was hot. The density is an input. So fast a quench leaves far more dangling bonds than a real film has, and the composition may really crystallise or unmix.", "cell": "Number 3 of 3. One cell's values scatter about the glass's.", "atoms_in_the_cell": {"B": 36, "H": 38, "N": 26, "Si": 25}, "structure": {"method": "A learned potential's quench, last relaxed in r²SCAN+rVV10 by our DFT code.", "cubic_cell_side_angstrom": 10.784, "positions_angstrom": {"B": [[10.25, 0.89, 10.35], [0.9, 0.76, 8.5], [3.62, 5.35, 1.67], [0.56, 2.39, 3.86], [1.28, 7.03, 10.67], [0.87, 6.75, 8.93], [2.27, 5.85, 8.34], [8.04, 8.89, 1.1], [9.66, 1.62, 1.98], [5.69, 1.12, 7.46], [6.69, 0.15, 0.74], [0.84, 4.94, 8.96], [6.52, 5.75, 7.35], [7.91, 1.55, 4.2], [4.05, 9.63, 2.08], [10.77, 6.0, 10.2], [8.18, 8.65, 7.7], [7.31, 5.74, 4.96], [2.01, 4.17, 1.3], [6.99, 9.47, 9.65], [2.5, 7.28, 9.3], [2.8, 5.3, 0.25], [3.6, 5.93, 9.49], [2.85, 9.76, 0.77], [3.64, 8.37, 0.97], [1.86, 8.13, 1.09], [7.97, 3.87, 6.5], [8.53, 2.64, 0.13], [2.51, 4.57, 9.51], [2.99, 6.94, 0.24], [1.15, 4.97, 10.76], [6.14, 10.21, 7.44], [7.72, 0.16, 2.79], [5.16, 8.37, 1.94], [10.32, 10.21, 7.19], [2.77, 0.63, 0.47]], "H": [[0.73, 7.41, 6.27], [9.72, 5.81, 6.81], [10.33, 10.09, 1.89], [5.37, 9.68, 1.88], [4.34, 7.06, 6.47], [9.46, 9.54, 4.05], [7.82, 5.71, 1.1], [1.61, 4.53, 2.42], [3.68, 9.15, 10.66], [8.28, 7.83, 10.1], [0.32, 7.51, 8.23], [6.18, 2.21, 1.48], [3.3, 5.7, 4.84], [6.09, 4.17, 9.98], [5.16, 7.91, 8.68], [8.04, 8.65, 6.23], [9.31, 7.74, 5.34], [3.29, 5.84, 2.7], [3.41, 10.72, 6.99], [2.52, 5.75, 7.18], [6.79, 3.9, 2.69], [8.2, 7.46, 7.94], [0.13, 10.74, 10.7], [7.88, 3.19, 0.96], [4.75, 4.99, 1.53], [5.66, 7.97, 0.92], [9.66, 3.92, 0.58], [10.08, 8.72, 8.45], [4.4, 3.96, 6.05], [3.39, 2.2, 10.07], [2.7, 3.07, 7.32], [2.81, 8.35, 8.89], [9.6, 6.02, 10.35], [7.71, 0.51, 6.86], [6.36, 6.45, 10.11], [2.79, 3.44, 9.35], [1.91, 1.35, 8.7], [10.72, 3.29, 4.53]], "N": [[7.25, 6.31, 3.6], [3.67, 1.26, 10.35], [5.82, 2.02, 8.61], [7.04, 9.43, 8.23], [9.93, 5.35, 2.64], [10.06, 0.32, 6.07], [0.14, 2.45, 2.37], [6.14, 10.4, 10.29], [9.43, 1.57, 0.53], [6.92, 0.34, 3.96], [8.8, 7.98, 1.97], [7.1, 4.44, 7.51], [9.52, 9.24, 7.78], [6.16, 1.49, 0.78], [7.53, 10.16, 1.6], [7.8, 4.4, 5.13], [0.24, 3.86, 8.12], [0.92, 10.35, 7.74], [8.71, 1.22, 2.92], [8.4, 3.06, 9.53], [7.82, 8.64, 10.5], [8.87, 2.78, 6.85], [6.79, 6.48, 6.11], [5.34, 1.47, 6.07], [5.78, 9.59, 6.18], [10.4, 1.32, 8.99]], "Si": [[3.63, 10.53, 3.8], [1.45, 4.12, 4.78], [6.65, 8.21, 5.69], [1.24, 7.9, 3.01], [6.97, 3.3, 4.04], [2.87, 2.06, 3.78], [0.33, 5.94, 3.81], [4.01, 7.03, 5.02], [5.45, 6.48, 8.93], [2.47, 8.76, 4.78], [1.92, 2.18, 1.61], [5.58, 0.07, 4.99], [10.28, 6.73, 5.81], [8.64, 1.28, 5.99], [2.09, 10.34, 6.45], [0.7, 1.18, 5.52], [8.44, 6.31, 2.3], [5.38, 1.14, 10.06], [4.88, 2.89, 5.13], [9.67, 2.78, 8.4], [6.82, 3.45, 8.92], [9.99, 8.96, 2.79], [1.29, 3.15, 6.9], [5.94, 7.53, 3.62], [10.67, 4.2, 1.58]]}}, "density": {"method": "It's an input.", "g_per_cm3": 1.98}, "pressure": {"method": "The static pressure at that density, in r²SCAN+rVV10 by our DFT code.", "known_error": "It was within 1.5 GPa of VASP's in 19 films. It depends on the quench, and isn't a prediction of a deposited film's stress.", "gpa": 1.3}, "thermal_conductivity": {"method": "Calculated by the harmonic theory of Allen and Feldman, in r²SCAN+rVV10 without spin, by our plane-wave PAW DFT code. That relaxed the cell's atoms again at its volume, to 0.003 eV/Å, and found its force constants by perturbation theory, at 500 eV and the k-point (¼, ¼, ¼). They were interpolated to 4×4×4 wavevectors, with the long-ranged forces of the Born charges. A mode's diffusivity sums its couplings to the others by the heat flux, and we gave that sum's delta function a Gaussian's standard deviation of 1.8 meV, which is four spacings of the lower half of the modes. The modes have Bose–Einstein statistics, and the structure is frozen at every temperature. Anharmonicity, the long free paths of sound waves, any electrons' heat and a film's interfaces are left out.", "known_error": "It failed its check, and can read far too low. For 17 films of silicon nitride, silicon and carbon at room temperature, it gave a median 0.7 of the measured value, and 0.4 to 1.0 for eight in ten. It told them apart no better than one constant does. Hydrogenated silicon came out at a third of the measured value, and a bulk diamond-like carbon at under a tenth. Three carbon films read 0.8 to 1.5 at room temperature, and 0.4 to 0.9 at 100 K.", "at_300_k_w_per_m_k": 0.726, "along_x_y_and_z_at_300_k_w_per_m_k": [0.609, 0.736, 0.832], "by_temperature_w_per_m_k": {"100 K": 0.346, "150 K": 0.491, "200 K": 0.594, "250 K": 0.67, "300 K": 0.726, "400 K": 0.801, "500 K": 0.847, "600 K": 0.876}}, "dielectric_response": {"method": "Perturbation theory in r²SCAN+rVV10 by our DFT code, on a shifted 2×2×2 mesh, with the ions' part from the harmonic modes at Γ. One soft mode can dominate that part in a cell.", "known_error": "These weren't checked against measurements, and defect levels in a quenched cell's gap can inflate them. In 16 cells the electronic constant was a median 7% above that of a method in VASP, and the static one 11%.", "electronic_dielectric_constant": 6.1, "static_dielectric_constant": 8.82, "mean_born_charges_e": {"B": 0.88, "H": -0.3, "N": -2.41, "Si": 1.69}}, "notes_on_the_results": {"remarks": ["2 of the 6 melts ended with crystallites or stacked layers, and are left out.", "One melt gave no relaxation. The relaxation stalled."]}, "run_times": ["r²SCAN+rVV10 relaxation, perturbation theory with a field and Allen–Feldman sums in our DFT code (125 atoms): 708 s on 16 vCPUs (AMD EPYC)."]}